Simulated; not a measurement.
{"formula": "Nb3WCr8", "space_group": "P3m1", "property": "relaxed structure and formation energy", "method": {"name": "r²SCAN", "program": "dft", "known_error": "On magnetic metals in our tests, it missed measured formation enthalpies by 0.08 eV per atom and volumes by 2% on average. Its competing phases and elements may have used any of our builds. Put on one zero, their energies agreed within 0.13 meV per atom in nine of ten, but about one magnetic run in fifty ended in another state."}, "notes": ["A learned potential took the relaxation's first steps, and DFT finished it. No distortion of lower symmetry was looked for, except any that an order of spins or orbitals brings, so the crystal may be unstable against one.", "The values with spin–orbit coupling rest on a further run, with no atom moved and the spins started along c. All the others leave it out.", "The hull is built from a list of measured and predicted phases of these elements, in the same method. Most of those were relaxed by a learned potential and then loosely by DFT, which in a few left the potential's cell as it was.", "In our tests the cohesive energies of 22 transition metals missed by 0.4 eV per atom on average, and a compound carries its elements' errors in proportion.", "The states at the Fermi level are averaged over about 0.1 eV.", "A label such as Nb1 counts that element's sites, in the structure's order.", "The formation energy is relative to bcc Nb, bcc W and antiferromagnetic bcc Cr.", "Our list of phases has no other structure of this formula, so none was compared.", "r²SCAN puts the magnetic metals Cr, Fe and Co too low in energy beside many of their compounds, so one that has been made can seem unstable, most of all where that element is among its competing phases. In our tests, the formation energies of CoSb, Co₂P, Zr₂Co, HfCo₂, FeGe, FeSi and Cr₃Si lay about 0.1 to 0.2 eV per atom above measured ones, but those of Pt's alloys with Cr or Fe (CrPt₃, FePt, FePt₃ and Fe₃Pt) lay about as far below."], "caution": "Some of these results are doubtful; see the notes after them.", "values": {"formation_energy_eV_per_atom": 0.201, "energy_above_hull_meV_per_atom": 210, "cohesive_energy_eV_per_atom": 4.4, "band_gap_eV": 0.0, "states_at_fermi_level_per_eV_per_atom": 0.95, "unenhanced_sommerfeld_coefficient_mJ_per_K2_per_mol_of_atoms": 2.24, "density_g_per_cm3": 8.93, "volume_Å3_per_atom": 13.62, "magnetic_order": "antiferromagnetic", "kind_of_order_is_decided_in_this_method": false, "net_moment_μB_per_formula_unit": 0.0, "formation_energy_with_spin_orbit_eV_per_atom": 0.201, "band_gap_with_spin_orbit_eV": 0.0, "states_at_fermi_level_with_spin_orbit_per_eV_per_atom": 0.95, "dimensions_of_bonding": 3, "is_polar": true, "nearest_neighbours_Å": {"Cr–Cr": 2.38, "Nb–Cr": 2.79, "W–Cr": 2.79}, "neighbours": {"Nb1": "12 Cr (3 at 2.79, 3 at 2.85 and 6 at 2.87 Å), 3 W at 2.95 Å and 1 Nb at 3.05 Å", "Nb2": "12 Cr (6 at 2.85 and 6 at 2.87 Å) and 4 Nb (3 at 2.97 and 1 at 3.05 Å)", "Nb3": "12 Cr (3 at 2.85, 3 at 2.86 and 6 at 2.87 Å), 3 Nb at 2.97 Å and 1 W at 3.04 Å", "W": "12 Cr (3 at 2.79, 3 at 2.84 and 6 at 2.87 Å) and 4 Nb (3 at 2.95 and 1 at 3.04 Å)", "Cr1": "6 Cr (3 at 2.46 and 3 at 2.48 Å) and 6 Nb at 2.85 Å [icosahedron]", "Cr2": "6 Cr (3 at 2.43 and 3 at 2.45 Å), 3 W at 2.84 Å and 3 Nb at 2.85 Å [icosahedron]", "Cr3": "6 Cr (2 at 2.38, 1 at 2.45 and 3 at 2.48 Å), 1 W at 2.79 Å and 5 Nb (1 at 2.86 and 4 at 2.87 Å) [icosahedron]", "Cr4": "6 Cr at 2.38 to 2.48 Å, 4 Nb (1 at 2.79, 1 at 2.85 and 2 at 2.87 Å) and 2 W at 2.87 Å [icosahedron]"}, "lowest_mixture_of_other_formulas": [{"formula": "Cr", "share_of_atoms": 0.667}, {"formula": "NbW", "space_group": "Fd-3m", "share_of_atoms": 0.167, "formation_energy_eV_per_atom": -0.058, "structure_is_from": "OQMD"}, {"formula": "Nb", "share_of_atoms": 0.167}], "energy_above_that_mixture_meV_per_atom": 210}, "structure": {"cell": {"a": 4.863, "c": 7.98}, "sites": [["Nb", "1a", 0, 0, 0], ["Nb", "1a", 0, 0, 0.3823], ["Nb", "1b", "1/3", "2/3", 0.5055], ["W", "1b", "1/3", "2/3", 0.8858], ["Cr", "1c", "2/3", "1/3", 0.4448], ["Cr", "1c", "2/3", "1/3", 0.9412], ["Cr", "3d", 0.4965, 0.5035, 0.1908], ["Cr", "3d", 0.8367, 0.1633, 0.6957]], "relaxed_in": "r²SCAN", "before_relaxation": {"source": "a calculated one from the Alexandria database", "space_group": "P3m1", "cell": {"a": 4.881, "c": 8.034}, "sites": [["Nb", "1a", 0, 0, 0], ["Nb", "1a", 0, 0, 0.3842], ["Nb", "1b", "1/3", "2/3", 0.5058], ["W", "1b", "1/3", "2/3", 0.8872], ["Cr", "1c", "2/3", "1/3", 0.4445], ["Cr", "1c", "2/3", "1/3", 0.9429], ["Cr", "3d", 0.4966, 0.5034, 0.1922], ["Cr", "3d", 0.8364, 0.1636, 0.6956]]}}, "notes_on_the_results": {"notes": ["The magnetic order is undecided, since the lowest states are too close to rank with confidence. DFT often gives a metal weak moments that the real one lacks, so this one's may not be real."]}, "run_times": {"relaxation_and_ground_state": ["The learned potential PET-OMat, first guess at the structure, which DFT may not use (12 atoms): 10 s on 4 vCPUs (AMD EPYC).", "r²SCAN single point, 17 runs (12 atoms): from 11 s (243 k-points, light settings) to 48 s (75 k-points, spin-polarised) on 4 vCPUs (AMD EPYC), summing to 8.9 min.", "r²SCAN single point, 45 runs: from 13 s (12 atoms, 800 k-points) to 2.3 min (24 atoms, 400 k-points, spin-polarised) on 16 vCPUs, summing to 26 min.", "r²SCAN relaxation, 8 runs: from 13 s (12 atoms, 288 k-points, 5 steps) to 1.8 min (24 atoms, 135 k-points, spin-polarised, 6 steps) on 16 vCPUs (AMD EPYC), summing to 7.0 min.", "r²SCAN single point (12 atoms, 240 k-points, spin-polarised, light settings): 2.7 min on 16 vCPUs (AMD EPYC).", "r²SCAN single point with band energies (24 atoms, 400 k-points, bands at 204 k-points, spin-polarised): 4.2 min on 16 vCPUs (AMD EPYC).", "r²SCAN single point with density of states (24 atoms, 72 k-points, 576-point k-mesh for the density of states, spin-polarised): 99 s on 16 vCPUs (AMD EPYC).", "r²SCAN+SOC single point with density of states (24 atoms, 72 k-points, 576-point k-mesh for the density of states): 6.2 min on 16 vCPUs (AMD EPYC).", "Together these used 13 vCPU-hours."]}}